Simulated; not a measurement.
{"formula": "Ca3Al2Si3O12", "space_group": "Ia-3d", "property": "the elastic constants, and the bulk, shear and Young's moduli", "method": {"name": "small strains, starting from the crystal as relaxed in r²SCAN", "program": "VASP 6.6.1", "run_in": "r²SCAN", "as_run": ["VASP strained the relaxed crystal, in r²SCAN."], "in_general": "The cell is strained slightly along each independent direction, its atoms are relaxed, and the elastic constants are read from the stresses, in the ground state's own method and magnetic order. The moduli are Hill's means for a dense polycrystal at 0 K. They say how a perfect crystal gives at first, and nothing of when it yields or breaks. Our DFT code, VASP or ABINIT gives the forces and stresses, and our own scripts fit the constants to them. Outside our DFT code they also relax the atoms, and they correct VASP's stress for its cutoff."}, "notes": ["VASP strained the relaxed crystal, in r²SCAN."], "values": {"bulk_modulus_in_GPa": 172, "shear_modulus_in_GPa": 109, "Young's_modulus_in_GPa": 271}, "structure": {"cell": {"a": 11.839}, "sites": [["Ca", "24c", 0.125, 0, 0.25], ["Al", "16a", 0, 0, 0], ["Si", "24d", 0.375, 0, 0.25], ["O", "96h", 0.0382, 0.0451, 0.6511]], "relaxed_in": "r²SCAN", "starting_structure": "a measured one from the Crystallography Open Database"}, "notes_on_the_results": {"notes": ["Elastic constants in GPa (atoms relaxed under strains of about 1%): C₁₁ = 327, C₁₂ = 93.9, C₄₄ = 105.", "A polycrystal, by Hill's mean: bulk modulus 172 GPa, shear modulus 109 GPa, Young's modulus 271 GPa, Poisson's ratio 0.24."]}, "run_times": {"this_calculation": ["The learned potential PET-OMat, finite-difference Hessian to precondition DFT's relaxation, 2 runs (80 atoms): 20 to 21 s each on 4 vCPUs (AMD EPYC).", "VASP, r²SCAN relaxation in a fixed cell for the elastic constants, 2 runs (80 atoms, 3×3×3 k-mesh, 3 steps): 26 to 31 min each on 32 vCPUs (Intel Xeon).", "Together these used 31 vCPU-hours."]}}